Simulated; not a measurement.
{"formula": "SrCuF4", "space_group": "I4_1/a", "property": "effective masses", "method": {"name": "r²SCAN without spin–orbit coupling or phonons, as the bare bands' conductivity masses, averaged over each edge's carriers at 300 K", "program": "The DFT code and BoltzTraP2 26.3.1"}, "notes": ["A carrier's mass is the harmonic mean over directions.", "The distance to the next band is the least at one k-point, among the states within 0.1 eV of the edge.", "Spin–orbit coupling splits a degenerate valence top, and can make the holes' density-of-states mass lighter.", "The moments are held in their order, which a real crystal may have lost at 300 K. Another order, even of nearly the same energy, can halve or double a heavy mass.", "Values are capped at 50 mₑ. A heavier mass is only rough, and the interpolation's noise can make it far too light.", "Coordinates of k are in the reciprocal axes of the conventional cell.", "The remaining notes are on the crystal's structure and ground state.", "r²SCAN can choose the wrong magnetic order, or give one to a crystal that really has none."], "caution": "Some of these results are doubtful; see the notes after them.", "structure": {"origin_choice": 2, "cell": {"a": 5.653, "c": 10.73}, "sites": [["Sr", "4a", 0, 0.25, 0.125], ["Cu", "4b", 0, 0.25, 0.625], ["F", "16f", 0.1334, 0.0395, 0.3224]], "relaxed_in": "r²SCAN", "starting_structure": "a calculated one from the Alexandria database"}, "values": {"electron_mass_mₑ": "over 50", "electron_masses_by_direction_mₑ": {"in the ab plane": "over 50", "along c": "over 50"}, "electron_density_of_states_mass_mₑ": 22, "effective_density_of_conduction_states_at_300_K_per_cm3": 2.7e+21, "conduction_bottom_at": "zone-boundary point k = (0, 0, 1)", "distance_to_the_next_conduction_band_of_its_spin_eV": 3.03, "hole_mass_mₑ": 42, "hole_masses_by_direction_mₑ": {"in the ab plane": 29, "along c": "over 50"}, "hole_density_of_states_mass_mₑ": 42, "effective_density_of_valence_states_at_300_K_per_cm3": 6.9e+21, "valence_top_at": "Γ", "distance_to_the_next_valence_band_of_its_spin_eV": 0.0}, "ground_state": {"method": "r²SCAN", "program": "dft", "energy_above_hull_meV_per_atom": 74, "magnetic_order": "antiferromagnetic"}, "notes_on_the_results": {"notes": ["Electrons, whose edge lies at the zone-boundary point k = (0, 0, 1): 120 mₑ in the ab plane and 70 along c, with a harmonic mean of 95. Their density-of-states mass, with all bands and valleys, is 22.4 mₑ. At the edge's own wavevector, the next band of its spin lies 4.61 eV higher. Among the states within 0.1 eV of the edge, that vertical distance falls to about 3.03 eV.", "The valence band comes within 0.02 eV of its top at the zone-boundary point k = (0, 0, 1) too.", "Holes, whose edge lies at Γ: 29.1 mₑ in the ab plane and 330 along c, with a harmonic mean of 41.8. Their band comes within 0.02 eV of that edge at the zone-boundary point k = (0, 0, 1), where the gap counts as direct. Their density-of-states mass, with all bands and valleys, is 42.1 mₑ. Two bands of one spin meet at the edge, to within 5 meV.", "The gap of these bands, 2.14 eV, is well under HSE06's, 5.36, but HSE06 can overstate the gaps of such compounds, so either may be the nearer.", "The remaining notes are on the crystal's structure and ground state.", "The crystal lies 74 meV per atom above another structure of this formula, a measured one (COD 1534089) in space group I4/mcm.", "Without a U, the gap in r²SCAN of a compound with moments on an open d shell can be several times too narrow."], "on_the_method": {"known_error": "We have no test on magnets or on bands as narrow as its electrons' and holes', whose masses depend strongly on the functional, and whose real carriers often hop as small polarons."}}, "run_times": {"this_property": ["r²SCAN single point with band energies, 5 runs (12 atoms, 245 k-points, spin-polarised): from 11 s (bands at 1 k-point) to 47 s (bands at 320 k-points) on 16 vCPUs, summing to 2.4 min.", "BoltzTraP2, band interpolation and Boltzmann transport (12 atoms, 10 bands, 107 irreducible k-points): 9 s on 4 vCPUs (AMD EPYC).", "Together these used 39 vCPU-minutes."]}}